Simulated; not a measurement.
{"formula": "ZrTi3N4", "space_group": "Pm-3m", "property": "a calculation that gave no result", "of": {"calculation": "a core-hole calculation", "settings": {"element": "Ti", "functional": "hse06"}}, "method": {"name": "a core-hole calculation in HSE06, for the crystal as relaxed in r²SCAN", "program": "dft"}, "structure": {"cell": {"a": 4.343}, "sites": [["Zr", "1a", 0, 0, 0], ["Ti", "3c", 0, 0.5, 0.5], ["N", "1b", 0.5, 0.5, 0.5], ["N", "3d", 0.5, 0, 0]], "relaxed_in": "r²SCAN", "starting_structure": "an ordered model of a disordered alloy, made by putting other elements into a structure from the Materials Project or the Crystallography Open Database and relaxing it with the learned potential PET-OMat"}, "ground_state": {"method": "r²SCAN", "program": "dft", "energy_above_hull_meV_per_atom": 74, "magnetic_order": "none"}, "notes_on_the_results": {"notes": ["The DFT code gave no binding energy, since with the hole the supercell's moments or occupations changed by more than it allows for a hole."]}, "run_times": {"this_calculation": ["HSE06 single point (8 atoms, 256 k-points): 28 s on 16 vCPUs (AMD EPYC).", "HSE06 ΔSCF core-level binding energy from a ground state and a spin-polarised core-hole run, with its final state rejected (64 atoms, 32 k-points): 35 min on 32 vCPUs (AMD EPYC).", "Together these used 19 vCPU-hours."]}}